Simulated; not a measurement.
{"formula": "NaCl", "space_group": "Fm-3m", "property": "sound speeds, the Debye temperature, and rough estimates of the thermal conductivity", "method": {"name": "Christoffel's equation for sound, starting from the crystal as relaxed in rVV10", "program": "VASP 6.6.1", "run_in": "rVV10", "by_quantity": ["Debye temperature, longitudinal speed of sound, transverse speed of sound: rVV10, from the elastic constants"], "in_general": "The elastic constants, from strained cells in the ground state's own method, give the speeds and the Debye temperature. Cahill's model gives the conductivity of a glass, and Slack's formula a rough one for the crystal, with no scattering calculated and the anharmonicity guessed from Poisson's ratio. In our test on 51 measured crystals, with r²SCAN's elastic constants, Slack's was typically off by a factor of 2.6, either way. The ground state's own program gives the stresses. Our own scripts fit the elastic constants to them, and apply the published formulas."}, "structure": {"cell": {"a": 5.6}, "sites": [["Na", "4a", 0, 0, 0], ["Cl", "4b", 0.5, 0.5, 0.5]], "relaxed_in": "rVV10", "starting_structure": "a measured one from the Crystallography Open Database"}, "values": {"longitudinal_sound_speed_of_a_polycrystal_in_km/s": 4.81, "shear_sound_speed_of_a_polycrystal_in_km/s": 2.74, "Debye_mean_of_the_sound_speeds_in_km/s": 3.01, "highest_sound_speed_in_any_direction_in_km/s": 5.3, "lowest_sound_speed_in_any_direction_in_km/s": 2.38, "acoustic_impedance_of_a_polycrystal_in_MRayl": 10.6, "Debye_temperature_from_the_elastic_constants_in_K": 320, "least_lattice_thermal_conductivity_at_300_K_by_Cahill's_model_in_W/(m_K)": 0.68, "lattice_thermal_conductivity_at_300_K_by_Slack's_formula_in_W/(m_K)": 7.5}, "notes_on_the_results": {"notes": ["Sound, from the elastic constants by VASP's rVV10: in a polycrystal 4.81 km/s lengthwise and 2.74 in shear, from a bulk modulus of 29.0 GPa, a shear modulus of 16.6 GPa and a density of 2.21 g/cm³. Its acoustic impedance is 10.6 MRayl.", "The three waves' speeds in km/s are 5.30, 2.38 and 2.38 along a. Over all directions they range from 2.38 to 5.30.", "Debye temperature: 320 K, from a mean speed of 3.01 km/s, which is over the single crystal's directions and weights the slowest waves most.", "Cahill's model gives 0.68 W/(m K) at 300 K for the conductivity that its lattice would have as a glass, which is roughly the least that it could have.", "Slack's formula gives 7.5 W/(m K) at 300 K, for 2 atoms in the primitive cell and a Grüneisen parameter of 1.55, which is only guessed from Poisson's ratio, 0.26. No scattering of phonons was calculated."]}, "run_times": {"this_calculation": ["The learned potential PET-OMat, finite-difference Hessian to precondition DFT's relaxation, 2 runs (2 atoms): 1 s each on 4 vCPUs (AMD EPYC).", "VASP, rVV10 relaxation in a fixed cell for the elastic constants, 2 runs (2 atoms, 432 k-points, 1 step): 15 to 16 s each on 16 vCPUs (AMD EPYC).", "Together these used 8.4 vCPU-minutes."]}}